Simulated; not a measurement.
{"formula": "PbBiO2I", "space_group": "Cmcm", "property": "refractive index and optical absorption", "method": {"name": "r²SCAN with spin–orbit coupling, by independent particles, with the shift that would give HSE06's gap without the coupling, and without excitons, local fields or phonons", "program": "dft", "known_error": "In our tests it missed 15 measured gaps of compounds of Tl, Pb or Bi by 0.4 eV on average, mostly too low, and eight refractive indices were 4% too high."}, "notes": ["Each transition is smeared by 0.1 eV, which limits how well an onset is placed.", "In our tests on five halides of Tl or Pb, HSE06's gap with the coupling was 0.4 to 1.0 eV narrower than the measured one.", "The remaining notes are on the crystal's structure and ground state.", "With spin–orbit coupling a gap in r²SCAN is usually too narrow, so it needn't be nearer the real one than the gap without."], "caution": "Some of these results are doubtful; see the notes after them.", "structure": {"cell": {"a": 5.813, "b": 13.719, "c": 5.733}, "sites": [["Pb", "4c", 0, 0.0933, 0.25], ["Bi", "4c", 0, 0.4221, 0.25], ["O", "8e", 0.2665, 0, 0], ["I", "4c", 0, 0.7547, 0.25]], "relaxed_in": "r²SCAN", "starting_structure": "a calculated one from the Alexandria database"}, "values": {"refractive_index_at_long_wavelengths": 2.52, "electronic_permittivity": 6.35, "refractive_index_at_589_nm": 2.71, "refractive_index_at_589_nm_by_polarisation": {"along a": 2.76, "along b": 2.58, "along c": 2.78}, "birefringence_at_long_wavelengths": 0.154, "birefringence_at_589_nm": 0.202, "abbe_number": null, "onset_of_direct_absorption_at_1_per_μm_eV": 2.82, "onset_above_band_gap_eV": 0.32, "onset_of_direct_absorption_at_10_per_μm_eV": 3.27, "direct_absorption_at_589_nm_per_μm": 0, "efficiency_of_an_ideal_solar_cell_0.5_μm_thick_by_direct_absorption_percent": 5.7}, "ground_state": {"method": "r²SCAN", "program": "dft", "energy_above_hull_meV_per_atom": 0, "magnetic_order": "none"}, "notes_on_the_results": {"notes": ["Every transition is moved up by 0.49 eV, which without the coupling would make the least direct gap 3.36 eV, as in HSE06. The coupling narrows r²SCAN's least direct gap by 0.53 eV, to 2.34 eV, which the shift makes 2.82 eV. It narrows r²SCAN's band gap by 0.34 eV, and the same change turns the 2.84 eV in HSE06 into 2.50 eV.", "Some polarisation reaches 1 per μm at 2.82 eV, and at 3.07 eV all of them do, a spread of 0.24 eV. By axis, it is first reached at 2.82 eV along a, 3.07 eV along b and 2.82 eV along c.", "Up to 10 eV, the mean ε₂, smoothed by 0.1 eV, has a peak of 9.3 at 4.9 eV.", "The mean index rises by 0.1878 from 656 to 486 nm, for an Abbe number of 9.1, which doesn't count, since with phonons the crystal would absorb some of that light across its indirect gap.", "Sunlight (AM1.5G) offers 6.2 mA/cm² above the band gap of 2.50 eV, of which a film 500 nm thick on a mirror, with no reflection at its front, absorbs 2.8 by direct transitions. With only the radiative loss of a perfect absorber with that gap, a film's efficiency would be 5.7%. With so indirect a gap a real film also absorbs with a phonon's help, as silicon does, and could be far more efficient.", "Without the coupling, by the same functional and shift, absorption would reach 1 per μm at 3.40 eV, which is 0.56 eV above its band gap of 2.84 eV; the index at 589 nm would be 2.59; the Abbe number would be 13.7; a film's efficiency would be 1.4%.", "The remaining notes are on the crystal's structure and ground state.", "Without spin–orbit coupling, a wide gap in r²SCAN of an oxide of Bi is typically within about 10% of the measured edge of absorption."]}, "run_times": {"this_property": ["r²SCAN single point (10 atoms, 200 k-points): 21 s on 4 vCPUs (Intel Xeon).", "HSE06 single point with band energies (10 atoms, 36 k-points, bands at 7 k-points): 11 s on 16 vCPUs (AMD EPYC).", "r²SCAN+SOC single point with band energies (10 atoms, 36 k-points, with a search for the band edges over many further k-points): 6 s on 16 vCPUs (AMD EPYC).", "r²SCAN+SOC single point with independent-particle optics (10 atoms, 162 k-points, 4,374-point k-mesh for the optics, 202 bands): 8.0 min on 16 vCPUs (AMD EPYC).", "r²SCAN single point with independent-particle optics (10 atoms, 162 k-points, 4,374-point k-mesh for the optics, 101 bands): 46 s on 16 vCPUs (AMD EPYC).", "r²SCAN single point with independent-particle optics (10 atoms, 72 k-points, 36-point k-mesh for the optics, 101 bands, k·p interpolation between the k-points): 84 s on 4 vCPUs (Intel Xeon).", "Together these used 2.5 vCPU-hours."]}}